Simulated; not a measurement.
{"formula": "Mg3CuZn8", "space_group": "R3m", "property": "relaxed structure and formation energy", "method": {"name": "r²SCAN", "program": "dft", "known_error": "On alloys and other crystals with few anions or none in our tests, it missed measured formation enthalpies by 0.05 eV per atom and volumes by 1.5% on average. Its competing phases and elements may have used any of our builds. Put on one zero, their energies agreed within 0.13 meV per atom in nine of ten, but about one magnetic run in fifty ended in another state."}, "notes": ["A learned potential took the relaxation's first steps, and DFT finished it. No distortion of lower symmetry was looked for, except any that an order of spins or orbitals brings, so the crystal may be unstable against one.", "The hull is built from a list of measured and predicted phases of these elements, in the same method. Most of those were relaxed by a learned potential and then loosely by DFT, which in a few left the potential's cell as it was.", "In our tests the cohesive energies of 22 transition metals missed by 0.4 eV per atom on average, and a compound carries its elements' errors in proportion.", "The states at the Fermi level are averaged over about 0.1 eV.", "A label such as Mg1 counts that element's sites, in the structure's order.", "The formation energy is relative to hcp Mg, fcc Cu and hcp Zn.", "Our list of phases has no other structure of this formula, so none was compared."], "structure": {"cell": {"a": 5.067, "c": 24.826}, "sites": [["Mg", "3a", 0, 0, 0], ["Mg", "3a", 0, 0, 0.1268], ["Mg", "3a", 0, 0, 0.5063], ["Cu", "3a", 0, 0, 0.6288], ["Zn", "3a", 0, 0, 0.3146], ["Zn", "3a", 0, 0, 0.8149], ["Zn", "9b", 0.1662, 0.8338, 0.8997], ["Zn", "9b", 0.1677, 0.8323, 0.3965]], "relaxed_in": "r²SCAN", "before_relaxation": {"source": "a calculated one from the Alexandria database", "space_group": "R3m", "cell": {"a": 5.135, "c": 25.25}, "sites": [["Mg", "3a", 0, 0, 0], ["Mg", "3a", 0, 0, 0.1275], ["Mg", "3a", 0, 0, 0.5066], ["Cu", "3a", 0, 0, 0.6309], ["Zn", "3a", 0, 0, 0.3149], ["Zn", "3a", 0, 0, 0.8151], ["Zn", "9b", 0.1663, 0.8337, 0.8997], ["Zn", "9b", 0.1675, 0.8325, 0.3971]]}}, "values": {"formation_energy_eV_per_atom": -0.099, "energy_above_hull_meV_per_atom": 54, "cohesive_energy_eV_per_atom": 1.83, "band_gap_eV": 0.0, "states_at_fermi_level_per_eV_per_atom": 0.22, "unenhanced_sommerfeld_coefficient_mJ_per_K2_per_mol_of_atoms": 0.53, "density_g_per_cm3": 5.95, "volume_Å3_per_atom": 15.33, "magnetic_order": "none", "dimensions_of_bonding": 3, "is_polar": true, "nearest_neighbours_Å": {"Zn–Zn": 2.5, "Mg–Zn": 2.89, "Cu–Zn": 2.9}, "neighbours": {"Mg1": "12 Zn (3 at 2.89, 3 at 2.96 and 6 at 2.98 Å), 3 Cu at 3.07 Å and 1 Mg at 3.15 Å", "Mg2": "12 Zn (3 at 2.97, 6 at 2.99 and 3 at 3.02 Å) and 4 Mg (3 at 3.14 and 1 at 3.15 Å)", "Mg3": "12 Zn (6 at 2.94, 3 at 2.99 and 3 at 3.10 Å), 1 Cu at 3.04 Å and 3 Mg at 3.14 Å", "Cu": "12 Zn (3 at 2.90, 3 at 2.96 and 6 at 2.97 Å) and 4 Mg (1 at 3.04 and 3 at 3.07 Å)", "Zn1": "6 Zn (3 at 2.50 and 3 at 2.51 Å), 3 Mg at 2.96 Å and 3 Cu at 2.96 Å [icosahedron]", "Zn2": "6 Zn at 2.56 Å and 6 Mg (3 at 2.97 and 3 at 2.99 Å) [icosahedron]", "Zn3": "6 Zn at 2.50 to 2.56 Å, 4 Mg (1 at 2.89, 2 at 2.94 and 1 at 3.02 Å) and 2 Cu at 2.97 Å [icosahedron]", "Zn4": "6 Zn at 2.51 to 2.56 Å, 1 Cu at 2.90 Å and 5 Mg (2 at 2.98, 2 at 2.99 and 1 at 3.10 Å) [icosahedron]"}, "lowest_mixture_of_other_formulas": [{"formula": "MgZn2", "space_group": "P6_3/mmc", "share_of_atoms": 0.74, "formation_energy_eV_per_atom": -0.165, "structure_is_from": "the Materials Project"}, {"formula": "Cu17Zn35", "space_group": "P1", "share_of_atoms": 0.25, "formation_energy_eV_per_atom": -0.115, "structure_is_from": "the Materials Project"}, {"formula": "Mg2CuZn3", "space_group": "R-3m", "share_of_atoms": 0.01, "formation_energy_eV_per_atom": -0.198, "structure_is_from": "Alexandria"}], "energy_above_that_mixture_meV_per_atom": 54}, "notes_on_the_results": {"notes": ["No lower state came from starting with parallel spins."]}, "run_times": {"relaxation_and_ground_state": ["The learned potential PET-MAD, first guess at the structure, which DFT may not use (12 atoms): 10 s on 4 vCPUs (Intel Xeon).", "r²SCAN single point, 5 runs (12 atoms): from 11 s (196 k-points, light settings) to 23 s (500 k-points) on 4 vCPUs (AMD EPYC), summing to 89 s.", "r²SCAN relaxation, 2 runs (12 atoms): 10 s (242 k-points, 5 steps) and 15 s (500 k-points, 4 steps) on 16 vCPUs (AMD EPYC).", "r²SCAN single point with band energies (12 atoms, 256 k-points, bands at 150 k-points): 18 s on 16 vCPUs (AMD EPYC).", "Together these used 18 vCPU-minutes."]}}